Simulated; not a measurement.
{"formula": "RhV4S8", "space_group": "P-1", "property": "relaxed structure and formation energy", "method": {"name": "r²SCAN", "program": "dft", "known_error": "On magnetic metals in our tests, it missed measured formation enthalpies by 0.08 eV per atom and volumes by 2% on average. Its competing phases and elements may have used any of our builds. Put on one zero, their energies agreed within 0.13 meV per atom in nine of ten, but about one magnetic run in fifty ended in another state."}, "notes": ["A learned potential took the relaxation's first steps, and DFT finished it. No distortion of lower symmetry was looked for, except any that an order of spins or orbitals brings, so the crystal may be unstable against one.", "The hull is built from a list of measured and predicted phases of these elements, in the same method. Most of those were relaxed by a learned potential and then loosely by DFT, which in a few left the potential's cell as it was.", "In our tests the cohesive energies of 22 transition metals missed by 0.4 eV per atom on average, and a compound carries its elements' errors in proportion.", "A label such as V1 counts that element's sites, in the structure's order.", "Through its 6 S, Rh shares faces with 2 V, and corners with 12 V. Through its 6 S, V1 shares edges with 6 V, and corners with 4 Rh. Through its 6 S, V2 shares a face with 1 Rh, edges with 6 V, and corners with 2 Rh.", "The formation energy is relative to fcc Rh, bcc V and orthorhombic S₈.", "Our list of phases has no other structure of this formula, so none was compared.", "r²SCAN can give a metal moments that are too large, or that the real one lacks, and can choose the wrong order."], "caution": "Some of these results are doubtful; see the notes after them.", "values": {"formation_energy_eV_per_atom": -1.064, "energy_above_hull_meV_per_atom": 18, "cohesive_energy_eV_per_atom": 4.74, "band_gap_eV": 0.0, "states_at_fermi_level_per_eV_per_atom": 0.15, "unenhanced_sommerfeld_coefficient_mJ_per_K2_per_mol_of_atoms": 0.36, "density_g_per_cm3": 4.22, "volume_Å3_per_atom": 17.04, "magnetic_order": "antiferromagnetic", "kind_of_order_is_decided_in_this_method": true, "net_moment_μB_per_formula_unit": 0.0, "dimensions_of_bonding": 3, "is_polar": false, "nearest_neighbours_Å": {"V–S": 2.28, "Rh–S": 2.39}, "neighbours": {"Rh": "6 S (2 at 2.39, 2 at 2.40 and 2 at 2.43 Å) and 2 V at 2.85 Å [RhS₆ octahedron, angles 87 to 93°]", "V1": "6 S at 2.28 to 2.50 Å and 2 V at 2.98 and 3.06 Å [VS₆ octahedron, angles 77 to 100°]", "V2": "6 S at 2.34 to 2.47 Å, 1 Rh at 2.85 Å and 1 V at 3.06 Å [VS₆ octahedron, angles 81 to 97°]", "S1": "3 V (1 at 2.36, 1 at 2.37 and 1 at 2.44 Å) and 1 Rh at 2.39 Å", "S2": "3 V (1 at 2.28 and 2 at 2.34 Å)", "S3 and S4": "3 V at 2.40 to 2.50 Å and 1 Rh at 2.40 to 2.43 Å"}, "lowest_mixture_of_other_formulas": [{"formula": "V5S8", "space_group": "C2/m", "share_of_atoms": 0.8, "formation_energy_eV_per_atom": -1.2, "structure_is_from": "the Materials Project"}, {"formula": "Rh2S3", "space_group": "Pbcn", "share_of_atoms": 0.154, "formation_energy_eV_per_atom": -0.626, "structure_is_from": "the Materials Project"}, {"formula": "RhS2", "space_group": "Pnma", "share_of_atoms": 0.046, "formation_energy_eV_per_atom": -0.568, "structure_is_by_analogy": true}], "energy_above_that_mixture_meV_per_atom": 18}, "structure": {"cell": {"a": 6.446, "b": 6.558, "c": 6.759, "alpha": 104.55, "beta": 106.05, "gamma": 116.4}, "sites": [["Rh", "1a", 0, 0, 0], ["V", "2i", 0.2121, 0.7058, 0.4834], ["V", "2i", 0.2365, 0.7217, 0.9772], ["S", "2i", 0.2138, 0.4492, 0.1692], ["S", "2i", 0.2186, 0.4478, 0.6657], ["S", "2i", 0.2856, 0.027, 0.8274], ["S", "2i", 0.3049, 0.0186, 0.3218]], "relaxed_in": "r²SCAN", "before_relaxation": {"source": "a calculated one from the Alexandria database", "space_group": "C2/m", "cell": {"a": 11.199, "b": 6.66, "c": 7.872, "beta": 133.75}, "sites": [["Rh", "2a", 0, 0, 0], ["V", "4h", 0, 0.2996, 0.5], ["V", "4i", 0.2789, 0, 0.0474], ["S", "4i", 0.0103, 0, 0.3196], ["S", "4i", 0.4401, 0, 0.6683], ["S", "8j", 0.2114, 0.2521, 0.1746]]}}, "notes_on_the_results": {"notes": ["The states at the Fermi level are averaged over about 0.1 eV. Its bands overlap so little that this average may be what gives it most of them, so they and the Sommerfeld coefficient are only rough.", "The crystal's relaxation began in space group C2/m with 13 atoms in the primitive cell, and didn't keep that symmetry.", "It has no gap, as the valence and conduction bands overlap, by at least 0.03 eV.", "Its bands, in r²SCAN, touch or overlap only slightly, and that functional can close a real gap."]}, "run_times": {"relaxation_and_ground_state": ["The learned potential PET-OMat, first guess at the structure, which DFT may not use (13 atoms): 8 s on 4 vCPUs (AMD EPYC).", "r²SCAN single point (13 atoms, 45 k-points, spin-polarised): 13 s on 4 vCPUs (AMD EPYC).", "r²SCAN single point, 44 runs: from 6 s (13 atoms, 6×6×6 k-mesh, light settings) to 79 s (26 atoms, 224 k-points, spin-polarised) on 16 vCPUs, summing to 20 min.", "r²SCAN relaxation, 10 runs (spin-polarised): from 29 s (13 atoms, 192 k-points, 9 steps) to 2.1 min (26 atoms, 100 k-points, 9 steps) on 16 vCPUs, summing to 9.5 min.", "r²SCAN single point with band energies, 3 runs (26 atoms, 224 k-points, spin-polarised): from 55 s (bands at 37 k-points) to 2.3 min (bands at 15 k-points) on 16 vCPUs, summing to 5.2 min.", "Together these used 9.4 vCPU-hours."]}}